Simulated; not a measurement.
{"formula": "CeZnN2", "space_group": "R-3m", "property": "Bader charges", "method": {"name": "r²SCAN, with Bader's analysis of the density", "program": "our DFT code", "known_error": "In our tests on over 100 crystals, our DFT code's and VASP's mean charges of an element differed by 0.01 e in the median, and by about 0.3 e at most, in perchlorates, where our DFT code's match a calculation with all the electrons."}, "notes": ["A Bader charge is not an oxidation state: in a salt it's usually smaller, and in an alloy it also counts how the atoms share the space.", "Our own script averages the atoms' charges, and gives any maximum of the density on a bond between two like atoms of a non-metal or metalloid to those atoms.", "The remaining notes are on the crystal's structure and ground state.", "The gap in r²SCAN is typically 20 to 30% too narrow, by our tests."], "structure": {"cell": {"a": 3.698, "c": 17.193}, "sites": [["Ce", "3a", 0, 0, 0], ["Zn", "3b", 0, 0, 0.5], ["N", "6c", 0, 0, 0.395]], "relaxed_in": "r²SCAN", "starting_structure": "a calculated one from the Alexandria database"}, "values": {"mean_charges_e": {"Ce": 2.14, "Zn": 0.84, "N": -1.49}, "mean_basin_volumes_Å3": {"Ce": 16.9, "Zn": 18.9, "N": 16.0}}, "ground_state": {"method": "r²SCAN", "program": "our DFT code", "energy_above_hull_meV_per_atom": 62, "magnetic_order": "none"}, "notes_on_the_results": {"notes": ["The remaining notes are on the crystal's structure and ground state.", "The crystal lies 62 meV per atom above another structure of this formula, one from our own calculations in space group P2_1/c."]}, "run_times": {"this_property": ["Our DFT code, r²SCAN single point with Bader charges (4 atoms, 675 k-points): 9 s on 4 vCPUs (Intel Xeon)."]}}